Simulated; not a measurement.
{"formula": "LaFe2Al3", "space_group": "Cmcm", "property": "electric field gradients and quadrupole couplings", "method": {"name": "r²SCAN", "program": "dft", "known_error": "In our tests on 74 crystals, none a known magnet or with a U, 83 quadrupole couplings lay typically 10% from the measured ones, but small ones can be far off, and in four salts with nearly degenerate d orbitals Fe's Mössbauer splittings were mostly 1.6 to 3 times too large."}, "notes": ["The gradients are for atoms at rest. Vzz is the tensor's principal value of largest size. A coupling is the size of eQVzz/h, for the isotope's tabulated quadrupole moment Q (Stone, IAEA, INDC(NDS)-0833, 2021). A site's number counts its element's sites in the structure's order.", "The gradients are those of the magnetic state, whose order, uneven filling of the orbitals or slight distortion can give a site a gradient or an asymmetry that the structure's symmetry forbids. Where it makes a site's atoms differ, the largest is given. An NQR line leaves out the hyperfine field of that order, which would split it.", "The remaining notes are on the crystal's structure and ground state.", "r²SCAN puts the magnetic metals Cr, Fe and Co too low in energy beside many of their compounds, so one that has been made can seem unstable, most of all where that element is among its competing phases.", "r²SCAN can give a metal moments that are too large, or that the real one lacks, and can choose the wrong order."], "caution": "Some of these results are doubtful; see the notes after them.", "values": {"sites": {"La": {"Vzz_1e21_V_per_m2": -12.3, "asymmetry": 0.48, "isotope": "139La", "quadrupole_coupling_size_MHz": 61.3, "highest_NQR_line_MHz": 12.8}, "Fe": {"Vzz_1e21_V_per_m2": -5.67, "asymmetry": 0.5}, "Al1": {"Vzz_1e21_V_per_m2": -2.6, "asymmetry": 0.65, "Vzz_axis": "along a", "isotope": "27Al", "quadrupole_coupling_size_MHz": 9.2, "highest_NQR_line_MHz": 2.58}, "Al2": {"Vzz_1e21_V_per_m2": -3.02, "asymmetry": 0.45, "isotope": "27Al", "quadrupole_coupling_size_MHz": 10.7, "highest_NQR_line_MHz": 3.1}}}, "structure": {"cell": {"a": 10.289, "b": 8.266, "c": 5.079}, "sites": [["La", "4c", 0, 0.1695, 0.25], ["Fe", "8e", 0.2939, 0, 0], ["Al", "4c", 0, 0.5612, 0.25], ["Al", "8g", 0.1981, 0.7705, 0.25]], "relaxed_in": "r²SCAN", "starting_structure": "a calculated one from the Alexandria database"}, "ground_state": {"method": "r²SCAN", "program": "dft", "energy_above_hull_meV_per_atom": 51, "magnetic_order": "antiferromagnetic"}, "notes_on_the_results": {"notes": ["By Löwdin's projections, Al1's p orbital along the axis of Vzz holds 0.91 electrons, and the two across it 0.76 each on average; Al2's p orbital along the axis of Vzz holds 0.95 electrons, and the two across it 0.76 each on average. These counts move charge from anions to cations, so they compare only between sites with like neighbours, and to about 0.03 electron. In our tests an imbalance of under 0.2 electron followed the gradient poorly.", "At La and Fe, a coarser mesh of k-points may change the gradient by up to a quarter, or by 0.04 × 10²¹ V/m² where it is small.", "The remaining notes are on the crystal's structure and ground state.", "In its magnetic order, a distortion shifts atoms by up to 0.02 Å, which is averaged out in the structure that is given."]}, "run_times": {"this_property": ["r²SCAN single point with electric field gradients, 2 runs (24 atoms, spin-polarised): 63 s (216 k-points) and 97 s (448 k-points) on 16 vCPUs (AMD EPYC).", "r²SCAN single point (24 atoms, 224 k-points, spin-polarised): 61 s on 16 vCPUs (AMD EPYC).", "Together these used 59 vCPU-minutes."]}}